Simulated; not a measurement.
{"formula": "AgBiP2Se6", "space_group": "R-3", "property": "spin–orbit splittings at the band edges", "method": {"name": "r²SCAN with spin–orbit coupling", "program": "dft", "known_error": "In our tests on 11 semiconductors with no atom heavier than tellurium, r²SCAN's split-off energies were typically 5% under the measured ones (in Carrier and Wei, arXiv:cond-mat/0403409), while its gaps are usually too narrow, and its spin splittings have had only one test against measurement (Sakano et al., arXiv:1205.3005)."}, "notes": ["The bands, and so the gap, were made self-consistent with spin–orbit coupling, with no atom moved.", "The crystal has an inversion, which with time reversal keeps every level twofold, so no band's spins are split.", "Coordinates of k are in the reciprocal axes of the conventional cell.", "The remaining notes are on the crystal's structure and ground state.", "r²SCAN+rVV10 puts Cu's and Ag's filled d levels too high, so such a compound's gap is typically 0.6 to 1.1 eV too narrow, and can close.", "With spin–orbit coupling a gap in r²SCAN+rVV10 is usually too narrow, so it needn't be nearer the real one than the gap without."], "caution": "The crystal's structure or ground state is in some doubt; see the notes after the results.", "structure": {"cell": {"a": 6.665, "c": 40.044}, "sites": [["Ag", "6c", 0, 0, 0.0932], ["Bi", "6c", 0, 0, 0.4125], ["P", "6c", 0, 0, 0.2223], ["P", "6c", 0, 0, 0.2789], ["Se", "18f", 0.0009, 0.3746, 0.6274], ["Se", "18f", 0.0113, 0.6475, 0.8716]], "relaxed_in": "r²SCAN+rVV10", "starting_structure": "a measured one from the Crystallography Open Database"}, "values": {"r²SCAN_gap_without_the_coupling_eV": 1.66, "r²SCAN_gap_with_the_coupling_eV": 1.29, "valence_top_at": "near k = (0.03, 0.11, 0)", "conduction_bottom_at": "Γ", "valence_spin_splitting_meV": 0, "valence_spin_splitting_coefficient_α_eV_Å": 0, "conduction_spin_splitting_meV": 0, "conduction_spin_splitting_coefficient_α_eV_Å": 0}, "measured": ["The measured band gap is 1.6 eV, an indirect gap, at 20 K, by optical transmission, on a thin flake, taken here to be of the form with space group R-3 (Ummah et al., Advanced Science, 2025).", "A measured gap includes the effects of vibrations and of spin–orbit coupling, which usually narrow it, and an optical one is lower again by the exciton's binding. Where the gap is indirect, a value that isn't said to be direct or indirect may be the lowest direct gap.", "Measured: band gap 1.44 eV (single crystal, optical transmission).", "Measured: band gap 1.4 eV (powder, 295 K, diffuse reflectance)."], "ground_state": {"method": "r²SCAN+rVV10", "program": "dft", "energy_above_hull_meV_per_atom": 0, "magnetic_order": "none"}, "notes_on_the_results": {"notes": ["Without the coupling, neither edge is a threefold level that lies clear of the other bands, so no split-off energy is given.", "The remaining notes are on the crystal's structure and ground state.", "The ground state's band edges weren't searched for again with spin–orbit coupling, so its gap with that may be too wide."]}, "run_times": {"this_property": ["r²SCAN single point (20 atoms, 25 k-points): 11 s on 4 vCPUs (AMD EPYC).", "r²SCAN single point (20 atoms, 98 k-points): 10 s on 16 vCPUs (AMD EPYC).", "r²SCAN single point with band energies, 3 runs (20 atoms, 25 k-points): from 8 s (bands at 19 k-points) to 10 s (bands at 41 k-points) on 16 vCPUs (AMD EPYC), summing to 27 s.", "r²SCAN+SOC single point with band energies (20 atoms, 25 k-points, with a search for the band edges over many further k-points): 24 s on 16 vCPUs (AMD EPYC).", "Together these used 17 vCPU-minutes."]}}